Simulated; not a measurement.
{"formula": "Ca2Sc4As3O2", "space_group": "I4/mmm", "property": "Bader charges", "method": {"name": "r²SCAN, with Bader's analysis of the density", "program": "our DFT code", "known_error": "In our tests on over 100 crystals, our DFT code's and VASP's mean charges of an element differed by 0.01 e in the median, and by about 0.3 e at most, in perchlorates, where our DFT code's match a calculation with all the electrons."}, "notes": ["A Bader charge is not an oxidation state: in a salt it's usually smaller, and in an alloy it also counts how the atoms share the space.", "Our own script averages the atoms' charges, and gives any maximum of the density on a bond between two like atoms of a non-metal or metalloid to those atoms.", "Electrons between the atoms, as in an electride, count as an atom's unless the density has a maximum there."], "values": {"mean_charges_e": {"Ca": 1.43, "Sc": 1.56, "As": -2.04, "O": -1.5}, "mean_basin_volumes_Å3": {"Ca": 14.2, "Sc": 11.1, "As": 35.6, "O": 13.6}}, "structure": {"cell": {"a": 4.264, "c": 22.724}, "sites": [["Ca", "4e", 0, 0, 0.3043], ["Sc", "8g", 0, 0.5, 0.0787], ["As", "2a", 0, 0, 0], ["As", "4e", 0, 0, 0.1692], ["O", "4e", 0, 0, 0.4106]], "relaxed_in": "r²SCAN", "starting_structure": "a calculated one from the Alexandria database"}, "ground_state": {"method": "r²SCAN", "program": "our DFT code", "energy_above_hull_meV_per_atom": 21, "magnetic_order": "none"}, "run_times": {"this_property": ["Our DFT code, r²SCAN single point with Bader charges (11 atoms, 512 k-points): 31 s on 4 vCPUs (AMD EPYC)."]}}